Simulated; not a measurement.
{"formula": "CrW3(PO4)6", "space_group": "P1", "property": "magnetic ground state among collinear orders", "method": {"name": "r²SCAN+U (U = 1 eV on Cr and 3 eV on W)", "program": "dft", "known_error": "On oxides and halides with a U in our tests, it told rightly whether a magnet has a net moment or is an antiferromagnet in 158 of 184, missed measured ordered moments by 0.3 μB on average, and gave an order to 10 of 11 that really have none. Its competing phases and elements may have used one too. Put on one zero, their energies agreed within 0.13 meV per atom in nine of ten, but about one magnetic run in fifty ended in another state."}, "notes": ["The moments are spins alone, and a site's is that within a sphere whose radius is about 0.4 of its atom's shortest bond. That holds only a third to three quarters of a 4d or 5d ion's spin.", "A label such as W1 counts that element's sites, in the structure's order.", "The values with spin–orbit coupling rest on a further run, with no atom moved and the spins started along c. All the others leave it out.", "The gap in r²SCAN+U may be too narrow, but a U on Mo or W can also open a gap in a crystal that is really a metal.", "The magnetic orders were compared without spin–orbit coupling, which is strong on W, and can change which is lowest.", "With a U, an order of the d orbitals can distort a crystal far more than it really does."], "caution": "Some of these results are doubtful; see the notes after them.", "values": {"magnetic_order": "ferrimagnetic", "kind_of_order_is_decided_in_this_method": false, "net_moment_μB_per_formula_unit": 0.0, "site_moments_μB": {"Cr": 2.42, "W1": -0.43, "W2": -0.45, "W3": -0.44}, "with_spin_orbit": {"sizes_of_spin_moments_μB": {"Cr": 2.42, "W": 0.42}, "net_spin_moment_μB_per_formula_unit": 0.13}, "without_it_on_the_same_k_points": {"sizes_of_spin_moments_μB": {"Cr": 2.42, "W": 0.44}, "net_spin_moment_μB_per_formula_unit": 0.0}, "list_of_orders_from_another_structure_or_filling": [{"order": "spins opposed in all of the W–W pairs at 4.70 Å, none of the Cr–W pairs at 4.71 Å and 1/3 at 5.02 Å", "energy_meV_per_magnetic_atom": -6.8}, {"order": "spins opposed in all of the W–W pairs at 4.70 Å, all of the Cr–W pairs at 4.71 Å and 2/3 at 5.02 Å", "energy_meV_per_magnetic_atom": -6.6}, {"order": "spins opposed in none of the W–W pairs at 4.70 Å, all of the Cr–W pairs at 4.71 Å and none at 5.02 Å", "energy_meV_per_magnetic_atom": -1.4}, {"order": "the ground state's order (spins opposed in none of the W–W pairs at 4.70 Å, all of the Cr–W pairs at 4.71 Å and all at 5.02 Å)", "energy_meV_per_magnetic_atom": -1.0}, {"order": "parallel spins", "energy_meV_per_magnetic_atom": 0}]}, "structure": {"cell": {"a": 8.52, "b": 8.533, "c": 8.801, "alpha": 118.65, "beta": 90.06, "gamma": 119.77}, "sites": [["Cr", "1a", 0, 0, 0], ["W", "1a", 0.2103, 0.4232, 0.6429], ["W", "1a", 0.5, 0.9943, 0.4913], ["W", "1a", 0.7097, 0.4153, 0.1318], ["P", "1a", 0.1105, 0.4858, 0.3058], ["P", "1a", 0.3132, 0.2016, 0.8145], ["P", "1a", 0.3817, 0.2027, 0.3092], ["P", "1a", 0.6095, 0.9272, 0.8234], ["P", "1a", 0.8245, 0.9279, 0.3133], ["P", "1a", 0.8854, 0.4957, 0.8136], ["O", "1a", 0.0776, 0.5221, 0.7887], ["O", "1a", 0.1158, 0.3121, 0.1468], ["O", "1a", 0.139, 0.4957, 0.482], ["O", "1a", 0.1559, 0.0403, 0.8404], ["O", "1a", 0.2063, 0.0401, 0.148], ["O", "1a", 0.2618, 0.7043, 0.3382], ["O", "1a", 0.2823, 0.3613, 0.8091], ["O", "1a", 0.3454, 0.3297, 0.486], ["O", "1a", 0.3513, 0.0865, 0.6384], ["O", "1a", 0.4457, 0.0781, 0.3436], ["O", "1a", 0.4509, 0.7095, 0.7894], ["O", "1a", 0.5037, 0.3524, 0.9763], ["O", "1a", 0.5515, 0.3752, 0.2939], ["O", "1a", 0.5572, 0.9273, 0.6521], ["O", "1a", 0.5962, 0.0983, 0.9869], ["O", "1a", 0.6295, 0.8829, 0.3362], ["O", "1a", 0.7349, 0.2897, 0.6324], ["O", "1a", 0.7999, 0.9624, 0.845], ["O", "1a", 0.82, 0.7292, 0.2729], ["O", "1a", 0.8491, 0.9675, 0.1635], ["O", "1a", 0.8594, 0.4508, 0.9636], ["O", "1a", 0.8855, 0.6847, 0.8494], ["O", "1a", 0.9148, 0.4582, 0.2689], ["O", "1a", 0.9809, 0.1212, 0.4985]], "relaxed_in": "r²SCAN+U (U = 1 eV on Cr and 3 eV on W)", "starting_structure": "a calculated one from the Materials Project"}, "ground_state": {"method": "r²SCAN+U", "program": "dft", "energy_above_hull_meV_per_atom": 4}, "notes_on_the_results": {"notes": ["By their coarse meshes of k-points, the list's energies can be several meV off.", "The runs in the list of orders had another structure, spin state or filling of the orbitals than the ground state, so their energies don't measure the coupling of its spins.", "The crystal's relaxation began in space group R3 with 34 atoms in the primitive cell, and didn't keep that symmetry.", "The magnetic order is undecided, since the lowest states are too close to rank with confidence. One of them has a net moment of 6.0 μB per formula unit, and the values are for another. Spins are parallel out to 4.70 Å, and opposed in all of the Cr–W1 pairs at 4.71 Å and in all of the Cr–W3 pairs at 4.98 Å.", "This is the lowest state found from 17 collinear starts. The list's distances and energies, per Cr or W atom, are from rougher runs with fewer k-points, on one structure from earlier in the search, far from the final one. With the two compared states relaxed and with the full k-points, this state lies 0.3 meV per Cr or W atom below parallel spins. The order that is lowest in the list ends 1.5 meV per Cr or W atom above this one. The list leaves out further states, from −1.2 up.", "Parallel spins gain 29 meV per Cr or W atom by a distortion that changes the crystal's symmetry, to which an opposed order led, and the comparison allows for that.", "The electrons with a U may settle in several states, and this is the lowest that a search found in this cell. The orbitals with a U have less symmetry than the starting structure, and the atoms were free to follow."]}}